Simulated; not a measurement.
{"formula": "MgHf3Zr2N6", "space_group": "C2/m", "property": "plasma frequency and Fermi velocity", "method": {"name": "r²SCAN", "program": "The DFT code and BoltzTraP2 26.3.1", "known_error": "In our tests on 28 metals, its plasma frequencies missed the measured ones by 13% in the median and were mostly too high, most of all in the magnets Fe and FeSn, at 1.7 and 2.6 times the measured."}, "notes": ["BoltzTraP2 interpolated the bands from 9182 irreducible k-points. The sums over the Fermi surface are at 300 K, without spin–orbit coupling. The plasma frequency is Drude's, unscreened. All electrons are taken to have one mean free path λ, which isn't calculated. Correlations that make electrons heavier are left out."], "values": {"plasma_frequency_eV": 4.23, "rms_fermi_velocity_1e5_m_per_s": 6.59, "resistivity_times_mean_free_path_1e-16_ohm_m2": 19.3, "lowest_plasma_frequency_eV": 3.33, "highest_plasma_frequency_eV": 5.09, "resistivity_times_mean_free_path_along_best_axis_1e-16_ohm_m2": 14.1, "resistivity_times_mean_free_path_along_worst_axis_1e-16_ohm_m2": 28.6}, "structure": {"cell": {"a": 13.975, "b": 3.199, "c": 6.403, "beta": 103.23}, "sites": [["Mg", "2a", 0, 0, 0], ["Hf", "2c", 0, 0, 0.5], ["Hf", "4i", 0.3361, 0, 0.167], ["Zr", "4i", 0.3317, 0, 0.6623], ["N", "4i", 0.1616, 0, 0.5916], ["N", "4i", 0.1664, 0, 0.0762], ["N", "4i", 0.499, 0, 0.2519]], "relaxed_in": "r²SCAN", "starting_structure": "a calculated one from the Alexandria database"}, "ground_state": {"method": "r²SCAN", "program": "dft", "energy_above_hull_meV_per_atom": 28, "magnetic_order": "none"}, "notes_on_the_results": {"notes": ["The plasma frequency is 5.09 eV along b, 4.09 at 20° from [10−1] and 3.33 at 21° from [101], with a root mean square of 4.23. On their own k-mesh, these sums have 0.18 states per eV and atom at the Fermi level.", "The resistivity times λ is 14.1 × 10⁻¹⁶ Ω m² along b, 20.2 at 16° from [10−1] and 28.6 at 26° from [101], with a harmonic mean of 19.3."]}, "run_times": {"this_property": ["r²SCAN single point with band energies, 15 runs (12 atoms, 288 k-points): from 13 s (bands at 168 k-points) to 44 s (bands at 1,531 k-points) on 16 vCPUs (AMD EPYC), summing to 6.3 min.", "BoltzTraP2, band interpolation and Boltzmann transport, 3 runs (12 atoms, 5 bands): from 5 s (168 irreducible k-points) to 12 s (1,132 irreducible k-points) on 4 vCPUs (AMD EPYC), summing to 23 s.", "BoltzTraP2, band interpolation and Boltzmann transport, 2 runs (12 atoms, 5 bands): 60 s (3,172 irreducible k-points) and 3.6 min (9,182 irreducible k-points) on 32 vCPUs (AMD EPYC).", "Together these used 4.2 vCPU-hours."]}}